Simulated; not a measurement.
{"material": "amorphous Ti₈₆Nb₁₄ oxide", "family": "optical oxide films and glasses", "design": {"base": "Ti", "second": "Nb", "second_percent": 14, "third": null, "third_percent": 0, "fourth": null, "fourth_percent": 0}, "nominal_atomic_percent": {"Nb": 4.56, "O": 67.43, "Ti": 28.01}, "method": "One cell of this glass, which learned potentials quenched from the melt and DFT then relaxed. One cell's values scatter about the glass's. Springs kept the hot anions from pairing. So fast a quench leaves more disorder than a real glass has, and the composition may really crystallise or unmix. VASP then calculated the cells in r²SCAN+rVV10 at one k-point, without spin. A cell counts as relaxed if no force is over 0.15 eV/Å. A learned potential proposes how the ions follow a strain or a field, and directions in which it slides are pinned. That can leave one cell's modulus a fifth too high. The moduli are Voigt's averages, an upper bound. Neighbours are counted within 1.32 times the cation's usual distance to its three nearest anions, and their means are over the cations. The mean bond length averages each kind of bond's median. The formation energy is from the elements' crystals and molecules, whose runs had their own cutoff and k-meshes, with no correction. The electrons' responses are plain r²SCAN's. The spectrum is of independent electrons on a finer mesh, with the empty bands raised by HSE06's shift. Tauc's line is fitted where α is 30,000 to 200,000 per cm, and no gap is given where it ends well below the cells' lowest transitions. The index is at 633 nm, from ε∞ in a finite field, with that spectrum's dispersion.", "check_against_measurements": {"summary": "Against measurements on dense films and bulk glasses of oxides and oxynitrides, this method's mean error, and its root-mean-square error in a change, were: density 1% low and 5% (45 cases); Young's modulus 18% low and 21% (29 cases); index 1% high and 3% (34 cases); dielectric constant κ 3% low and 37% (76 cases); Tauc gap 13% low and 23% (31 cases, and 1 with no value). Over amorphous materials of all sorts, they were 1% high and 2% for 50 bond lengths, and 1% high and 13% for 53 coordination numbers. No formation energy or thermal conductivity was compared.", "properties": {"density": {"bar": "met", "least_change_taken_as_resolved": "12%"}, "Young's modulus": {"bar": "missed, with an error in a change of 21% (23% among films), against a bar of 11% and 64% for predicting no change", "least_change_taken_as_resolved": "26%"}, "refractive index": {"bar": "missed, with an error in a change of 4.1% among films, against a bar of 3.5% and 19% for predicting no change", "least_change_taken_as_resolved": "7%"}, "dielectric constant κ": {"bar": "missed, with an error in a change of 37% (45% among films), against a bar of 15% and 90% for predicting no change", "least_change_taken_as_resolved": "57%"}, "Tauc gap": {"bar": "missed, with an error in a change of 23%, against a bar of 9% and 39% for predicting no change", "least_change_taken_as_resolved": "26%"}, "mean bond length": {"bar": "missed, with an error in a change of 2.7% among films, against a bar of 2% and 22% for predicting no change", "least_change_taken_as_resolved": "4%"}, "mean coordination number": {"bar": "missed, with an error in a change of 13% (15% among films), against a bar of 10% and 69% for predicting no change", "least_change_taken_as_resolved": "17%"}}}, "atoms_in_the_cell": {"Nb": 4, "O": 66, "Ti": 28}, "density_g_per_cm3": 4.116, "youngs_modulus_gpa": 123.157, "mean_coordination": 5.688, "mean_bond_length_angstrom": 1.957, "formation_energy_ev_per_atom": -3.232, "static_dielectric_constant": 31.419, "refractive_index": 2.426, "tauc_gap_ev": 4.015, "bulk_modulus_gpa": 103.62, "shear_modulus_gpa": 47.299, "electronic_dielectric_constant": 5.525, "hse06_gap_between_levels_at_gamma_ev": 4.099, "failures": [], "structure_from_the_learned_potential": {"cubic_cell_side_angstrom": 10.359, "positions_angstrom": {"Nb": [[6.681, 5.955, 3.72], [3.807, 6.528, 0.964], [1.783, 7.717, 9.135], [7.463, 0.513, 4.394]], "O": [[8.998, 7.514, 6.188], [5.326, 0.378, 8.636], [4.751, 8.144, 1.087], [7.248, 5.174, 5.475], [9.265, 2.975, 2.068], [2.583, 9.723, 2.701], [6.634, 9.615, 0.55], [0.176, 8.312, 2.655], [0.359, 6.493, 9.189], [3.779, 2.491, 2.836], [8.67, 4.859, 7.519], [6.434, 10.26, 5.963], [2.943, 7.851, 7.564], [5.902, 7.518, 4.352], [1.934, 7.234, 0.89], [1.124, 3.006, 6.241], [0.725, 5.814, 6.327], [5.183, 3.17, 6.295], [1.434, 0.369, 6.068], [3.782, 5.688, 6.559], [5.939, 3.133, 1.256], [8.888, 6.525, 3.97], [5.615, 7.845, 6.732], [3.943, 1.422, 4.965], [7.915, 6.587, 9.614], [8.67, 8.446, 0.812], [6.974, 6.955, 2.082], [8.114, 9.255, 3.58], [8.645, 1.815, 4.852], [5.391, 10.05, 3.637], [7.82, 4.605, 2.785], [2.108, 4.204, 8.162], [2.078, 1.913, 0.892], [1.113, 6.075, 3.408], [5.278, 4.769, 3.614], [7.979, 9.297, 8.197], [9.27, 9.976, 5.593], [0.776, 8.749, 7.635], [9.742, 4.259, 4.649], [6.341, 2.296, 3.939], [5.57, 5.804, 0.381], [3.378, 4.592, 1.372], [3.055, 1.858, 7.741], [7.691, 0.99, 2.356], [3.397, 6.662, 2.893], [3.31, 8.377, 4.792], [2.979, 9.429, 9.851], [7.115, 2.653, 7.819], [2.933, 4.152, 4.708], [8.337, 1.099, 9.92], [5.579, 8.179, 9.133], [0.743, 1.516, 3.793], [1.073, 0.93, 9.029], [10.23, 3.455, 9.254], [5.844, 5.191, 8.21], [4.43, 0.777, 1.157], [3.376, 6.457, 9.406], [9.727, 1.74, 7.393], [0.969, 8.358, 4.914], [7.867, 3.938, 9.943], [3.981, 9.876, 6.589], [9.71, 5.767, 1.097], [0.538, 8.889, 10.143], [1.095, 3.886, 2.426], [4.505, 3.211, 9.672], [10.277, 0.493, 1.273]], "Ti": [[9.141, 5.332, 9.477], [3.842, 2.709, 0.925], [4.426, 1.334, 6.96], [3.888, 0.574, 3.086], [6.018, 4.221, 9.975], [0.128, 1.55, 5.541], [7.287, 2.871, 2.42], [9.308, 5.562, 5.878], [9.792, 4.801, 2.919], [2.487, 4.904, 3.103], [6.708, 4.187, 6.969], [10.26, 7.518, 1.014], [4.617, 3.114, 4.509], [1.493, 0.177, 0.124], [9.469, 8.271, 4.308], [4.81, 9.785, 10.288], [4.526, 6.683, 7.766], [6.221, 9.309, 7.8], [2.2, 9.125, 6.265], [8.356, 10.349, 0.947], [6.839, 7.652, 0.468], [0.503, 2.084, 2.138], [5.044, 8.888, 5.136], [8.698, 2.432, 8.767], [1.17, 2.604, 8.105], [2.006, 7.976, 3.352], [2.131, 4.709, 6.454], [9.394, 9.008, 7.119]]}}, "structure_relaxed_by_dft": {"cubic_cell_side_angstrom": 10.375, "positions_angstrom": {"Nb": [[6.723, 5.979, 3.684], [3.886, 6.497, 0.923], [1.767, 7.715, 9.153], [7.451, 0.477, 4.372]], "O": [[9.007, 7.499, 6.203], [5.312, 0.338, 8.601], [4.745, 8.171, 1.042], [7.257, 5.226, 5.488], [9.302, 2.967, 2.106], [2.618, 9.722, 2.732], [6.666, 9.624, 0.471], [0.215, 8.379, 2.696], [0.4, 6.458, 9.162], [3.827, 2.508, 2.825], [8.642, 4.749, 7.52], [6.451, 10.244, 5.963], [2.941, 7.893, 7.577], [5.987, 7.559, 4.361], [1.95, 7.243, 0.883], [1.105, 3.006, 6.241], [0.715, 5.806, 6.33], [5.297, 3.121, 6.277], [1.354, 0.362, 6.142], [3.761, 5.687, 6.585], [5.935, 3.121, 1.186], [8.914, 6.53, 3.946], [5.588, 7.889, 6.737], [3.945, 1.463, 4.952], [7.984, 6.615, 9.61], [8.692, 8.452, 0.864], [6.913, 6.921, 2.023], [8.149, 9.257, 3.572], [8.607, 1.794, 4.86], [5.403, 10.078, 3.647], [7.842, 4.586, 2.798], [2.099, 4.207, 8.165], [2.098, 1.869, 0.929], [1.133, 6.094, 3.393], [5.303, 4.796, 3.604], [8.014, 9.308, 8.236], [9.277, 9.965, 5.62], [0.771, 8.759, 7.674], [9.738, 4.254, 4.673], [6.347, 2.294, 3.857], [5.563, 5.73, 0.295], [3.359, 4.578, 1.358], [3.035, 1.875, 7.703], [7.706, 0.973, 2.326], [3.436, 6.67, 2.847], [3.318, 8.3, 4.82], [2.959, 9.478, 9.864], [6.898, 2.903, 8.265], [2.969, 4.164, 4.703], [8.383, 1.151, 9.937], [5.606, 8.154, 9.13], [0.716, 1.484, 3.832], [1.013, 0.971, 9.027], [10.25, 3.502, 9.296], [5.844, 5.291, 8.18], [4.459, 0.763, 1.148], [3.372, 6.471, 9.409], [9.615, 1.851, 7.399], [0.971, 8.359, 4.944], [7.966, 4.0, 10.169], [3.933, 9.919, 6.516], [9.76, 5.803, 1.121], [0.521, 8.899, 10.171], [1.113, 3.864, 2.473], [4.461, 3.195, 9.651], [10.298, 0.498, 1.277]], "Ti": [[9.226, 5.328, 9.671], [3.851, 2.725, 0.912], [4.416, 1.328, 6.941], [3.919, 0.596, 3.072], [6.068, 4.099, 9.862], [0.071, 1.525, 5.566], [7.309, 2.871, 2.354], [9.293, 5.541, 5.933], [9.817, 4.787, 2.956], [2.509, 4.919, 3.094], [6.71, 4.269, 6.998], [10.327, 7.586, 1.078], [4.664, 3.134, 4.5], [1.463, 0.202, 0.102], [9.5, 8.269, 4.33], [4.791, 9.782, 10.3], [4.498, 6.726, 7.774], [6.259, 9.309, 7.82], [2.184, 9.136, 6.273], [8.358, 10.355, 0.918], [6.885, 7.648, 0.391], [0.516, 2.066, 2.173], [5.044, 8.87, 5.129], [8.687, 2.536, 8.83], [1.154, 2.631, 8.093], [2.057, 7.987, 3.361], [2.124, 4.704, 6.442], [9.412, 8.988, 7.144]]}}, "run_times": ["melt and quench on the learned potential PET-MAD-S 1.6 (with VASP's single points, to correct its pressure), 6 runs (98 to 102 atoms): 5,739 to 6,179 s each on 4 vCPUs (AMD EPYC).", "r²SCAN+rVV10 relaxation in VASP, 6 runs (98 to 102 atoms): 673 to 5,869 s each on 16 vCPUs (AMD EPYC).", "r²SCAN response to a field in VASP, 4 runs (98 to 102 atoms): 999 to 2,272 s each on 16 vCPUs (AMD EPYC, Intel Xeon).", "r²SCAN+rVV10 force constants in VASP, 4 runs (98 to 102 atoms): 997 to 1,742 s each on 16 vCPUs (AMD EPYC, Intel Xeon).", "r²SCAN+rVV10 elastic constants in VASP, 6 runs (98 to 102 atoms): 1,468 to 3,609 s each on 16 vCPUs (AMD EPYC, Intel Xeon).", "HSE06 levels in VASP, 4 runs (98 to 102 atoms): 175 to 415 s each on 16 vCPUs (AMD EPYC, Intel Xeon).", "r²SCAN optical spectrum in VASP, 4 runs (98 to 102 atoms): 902 to 1,324 s each on 16 vCPUs (AMD EPYC)."]}